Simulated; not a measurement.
{"formula": "CaRu2Zn2C", "space_group": "P4/mmm", "property": "orbital make-up of the electronic states", "method": {"name": "r²SCAN, with Löwdin's projections of the states", "program": "our DFT code", "known_error": "In our tests on 61 crystals, our DFT code and VASP agreed within 0.05 eV on a centre and 1 point on a share nine times in ten, but another choice of orbitals often changes a share by 10 to 60% of itself, and typically moves a centre by 0.1 eV, or by 0.3 for an early metal's d and 0.7 for a metal's p."}, "notes": ["Our DFT code projects the states on free atoms' orbitals, made orthogonal by Löwdin's method, and our own script averages over energy, so counts and shares are approximate.", "A shell's centre is the mean energy of the middle 80% of its filled states, over all its element's atoms, and its marks are the means around their 10% and 90% points. Its count includes its share of the bonds, so a formally empty shell has one too.", "In our tests against measurement (in arXiv:1505.05245 and arXiv:2007.11150), r²SCAN put the d states of Zn and Cd 1.6 to 3.2 eV too high.", "Energies are from the Fermi level, and states are counted down to −12 eV, or −17 for Zn 3d and C 2p. A shell may have gaps between its marks, so its centre is a mean and needn't be a level. Weight in a distant band can pull a mark far out, and the centre too.", "Densities of states are of both spins, and are converged to about 5%, except beside narrow peaks and in dips. Those at the Fermi level are averaged over about 0.1 eV, so beside a steep edge they take in its tail.", "The rest of the states lies in shells that aren't named, such as most elements' outer s, or in no orbital, as between the atoms. Most metals' empty p shells aren't projected on, so their neighbours' counts and shares take in part of that weight.", "The empty d shell of Ca is projected on for the shares, and not for the counts.", "The d shell of Ca is wide enough to take in part of the neighbours' states, so its weight at the Fermi level can be too high."], "values": {"filled_shells": {"Ru 4d": {"electrons_per_atom": 7.5, "centre_eV": -2.42, "lower_mark_eV": -5.7, "upper_mark_eV": -0.5}, "Zn 3d": {"electrons_per_atom": 10.0, "centre_eV": -7.2, "lower_mark_eV": -7.5, "upper_mark_eV": -6.7}, "C 2p": {"electrons_per_atom": 3.2, "centre_eV": -4.43, "lower_mark_eV": -6.5, "upper_mark_eV": -2.0}}, "states_at_the_fermi_level_per_eV_per_atom": 0.46, "mean_states_per_eV_per_atom_in_ranges_from_the_fermi_level": {"−1.5 to 0 eV": 0.71, "−0.3 to 0 eV": 0.58, "0 to 0.3 eV": 0.35, "0 to 1.5 eV": 0.29}, "shares_at_the_fermi_level_percent": {"Ru 4d": 63, "Ca 3d": 9, "C 2p": 5, "Zn 3d": 1, "the rest": 22}, "states_at_the_fermi_level_per_eV_per_atom_of_its_element": {"Ca 3d": 0.26, "Ru 4d": 0.87, "Zn 3d": 0.013, "C 2p": 0.13}}, "structure": {"cell": {"a": 4.072, "c": 5.519}, "sites": [["Ca", "1a", 0, 0, 0], ["Ru", "2e", 0, 0.5, 0.5], ["Zn", "2h", 0.5, 0.5, 0.221], ["C", "1b", 0, 0, 0.5]], "relaxed_in": "r²SCAN", "starting_structure": "a calculated one from the Alexandria database"}, "ground_state": {"method": "r²SCAN", "program": "our DFT code", "energy_above_hull_meV_per_atom": 0, "magnetic_order": "none"}, "notes_on_the_results": {"notes": ["Within 1.5 eV of the Fermi level the density of states, per eV and atom and averaged over about 0.1 eV, is highest (0.83) at −0.40 eV. It stays above half of that from −2.93 to +0.03 eV, which reaches beyond those 1.5 eV. Within 1.5 eV of the Fermi level it is lowest (0.16) at +1.15 eV."]}, "run_times": {"this_property": ["Our DFT code, r²SCAN single point with density of states, 2 runs (6 atoms, 567 k-points, 3,072-point k-mesh for the density of states): 24 to 33 s each on 4 vCPUs (AMD EPYC).", "Of these, the runs added for the analysis of the shells (methods run: r²SCAN) used 2.2 vCPU-minutes.", "Of these, the runs added for the analysis of the Fermi level (methods run: r²SCAN) used 96 vCPU-seconds.", "A calculation may also rest on runs that weren't added for it."]}}